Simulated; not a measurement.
{"step": "Ir(acac)(CO)2* → Ir(acac)(CO)* + CO*", "covered_by": "C2H5*, 8 in the cell, or 5.0 a nm²", "abbreviations": {"acac": "acetylacetonate, C5H7O2"}, "face": "Ir(111)", "about": "Part of a network of reactions for the thermal atomic layer deposition of Ir on itself. The slab was cut from the crystal at rev-vdW-DF2's lattice (a = 3.859 Å), and is 11.1 Å thick, with its lowest 67% of atoms held. In rev-vdW-DF2's tests of this slab with Cl, CO and an adatom, a finer k-mesh than the energies' moved an energy of adsorption by up to 0.02 eV (1.0%), a wider cell (where the site was the same) by 0.05 eV (2.3%), and more held layers by 0.06 eV (2.9%), where the percentages are of those energies' mean size.", "method": "Plane-wave PAW DFT in our DFT code. rev-vdW-DF2 made the structures and vibrations, from starts that learned potentials proposed, and r²SCAN+rVV10, optB88-vdW and RPBE are single points on those structures. optB88-vdW is close kin to rev-vdW-DF2, so their agreement shows little. RPBE has no dispersion, so it binds large fragments too weakly, to the slab and to each other. A star marks what is adsorbed. Energies are electronic, with no zero-point energy unless they say so. PET-MAD ran with D3 dispersion. The slab is Ir150, with its lowest 100 atoms held, in a cell of 1.61 nm² by 30 Å, with a dipole correction. Its k-mesh is 2×2 shifted for structures and 3×3 shifted for energies, which are extrapolated from a Gaussian smearing of 0.2 eV. Each energy had a search for lower electronic states. rev-vdW-DF2's also tested for a magnet, and the other methods have spin only where it found one. In a bond or a structure the slab's atoms are marked (s) and the layer's (l), and z is from the slab's highest atom under the layer alone. Atoms count as bonded within 1.22 times the sum of their covalent radii plus 0.1 Å, and hollows of different stacking aren't told apart. Wavenumbers are with the slab held still, so by the reduced mass the stretch of a bond to one of its atoms is too low, by up to about half where that atom is much the lighter. The layer is held still too, so the stretch of a heavy atom's bond to one of its light atoms can be several times too low. The layer's copies are spectators, and whatever the equation names is added to them. Every structure has that same count, which stay whole on the slab but are arranged anew, and its energy is taken against the layer alone, as its own search arranged it, which needn't be the lowest way. What is added can squeeze the spectators into the rest of a small cell, which can cost more than on a wide face at this coverage. Only a metal atom that is added, bare or in a complex, may bond to spectators, and not if one of its ligands is their like. Any other bond to one counts as another species, and so as another step. Whether such a layer would form, or last at a process's temperature, isn't tested here. Each reactant and product is at its lowest found, in a cell of its own with the whole layer. But Ir(acac)(CO)2* was sought by landing the free molecule, so a lower form may lie behind a barrier. A path may pass through such a form, and the values still count from the given one.", "the_layer_alone_in_rev-vdW-DF2": {"copies_by_their_bonds": {"C to 1 Ir": 8}}, "search": "The learned potential PET-MAD began 18 scans and 40 guesses with the bonds half made, tried tops in 96 further arrangements of the spectators, and refined the lowest. DFT tried 2 of its lowest paths, and a lower one may exist. Moves between sites, of the spectators too, are taken to be faster than the step.", "known_errors": ["Against 15 barriers of small molecules on Ru, Rh, Ir and NiAl, derived from measurements (three are those of functionals that match molecular beams, one of them RPBE), the mean absolute error was 0.41 eV (46% of the mean size) in rev-vdW-DF2, 0.50 (55%) in r²SCAN+rVV10, 0.35 (39%) in optB88-vdW and 0.16 (18%) in RPBE. On average rev-vdW-DF2 put the 7 from the gas 0.56 eV (77%) too low, the 5 splittings on the surface 0.29 eV (31%) too low and the 3 recombinations 0.28 eV (22%) too high. In rev-vdW-DF2, 29 differences between them of over 0.2 eV (0.87 on average) were 58% off, and 86% had the right sign. So rev-vdW-DF2 missed our pass mark (0.2 eV and 25%, with differences under 50% off and 85% right in sign). RPBE met it. Trends between faces are barely tested. No measured case had a halogen, a precursor or a large ligand, or was on Mo or a silicide.", "In all 26 whole reactions that were checked against tabulated enthalpies (of metal halides, carbonyls and RuO₄), all four methods put the way from the gaseous precursor to the film too far uphill, by a mean 1.6 to 1.9 eV a molecule (47% to 57% of the mean size). Their spread doesn't show this error, and how it's shared among the steps is unknown.", "That check is of clean faces. Among spectators only two values were checked, water's binding among O on Ru and CO's barrier to burning among O on Rh (with 0.44 of a layer, against the measured 0.5), and the mean absolute error was 0.18 eV (20% of the mean size) in rev-vdW-DF2, 0.33 (37%) in r²SCAN+rVV10, 0.18 (21%) in optB88-vdW and 0.27 (30%) in RPBE. These are too few for a pass.", "A lower arrangement may exist. A fragment that is no step's reactant has seldom had such a start.", "Of 161 random states and tops on covered faces, a search twice as long from another seed found one lower by over 0.1 eV for 29 (18%), by 1.12 eV at most, and only a higher one for 25. It found one for 1 of the 2 that had none.", "In 14 random cases with no spin in the narrower cells, VASP's r²SCAN+rVV10 gave the saddles' heights over their two ends within 0.008 eV of this program's on average (1.0% of their mean size), and 0.04 eV at worst."], "outcome": "The top is a saddle that was converged on DFT's forces, with a negative curvature along its mode. DFT relaxations from its two sides gave the structures before and after it. Those could stop at 0.05 eV/Å, so either may be a shelf and no true minimum.", "top_above_the_reactants_eV": {"covered": {"rev-vdW-DF2": 0.22, "r²SCAN+rVV10": 0.21, "optB88-vdW": 0.2, "RPBE": 0.25, "range": "0.05 eV, 23% of their mean size (0.02 eV without RPBE)"}, "clean": {"rev-vdW-DF2": 0.42, "r²SCAN+rVV10": 0.35, "optB88-vdW": 0.45, "RPBE": 0.79}}, "top_above_the_free_molecule_eV": {"covered": {"rev-vdW-DF2": -1.19, "r²SCAN+rVV10": -1.82, "optB88-vdW": -1.21, "RPBE": 1.99, "range": "3.81 eV, 245% of their mean size (0.63 eV without RPBE)", "signs": "differ, but only by RPBE's"}, "clean": {"rev-vdW-DF2": -2.57, "r²SCAN+rVV10": -3.22, "optB88-vdW": -2.55, "RPBE": -0.18}}, "rise_of_the_top_from_the_clean_face_eV": {"rev-vdW-DF2": 1.38, "r²SCAN+rVV10": 1.39, "optB88-vdW": 1.34, "RPBE": 2.17, "range": "0.83 eV, 53% of their mean size (0.05 eV without RPBE)", "signs": "agree"}, "entrance": {"about": "A rough estimate of what it costs to get through the layer. PET-MAD pressed the molecule through the layer onto the slab and lifted it off in several ways, and DFT relaxed only the highest point of the lowest one or two, with the height of its centre held and springs that keep its bonds from stretching far, which can raise it. A point whose layer then moved by over 0.8 Å is passed over, so the easiest way in may be lower. It lay 2.0 Å from the slab. That is no saddle, it includes any rearranging of the layer, and the factor has no entropy. The layer moved by up to 0.6 Å in that relaxation, so a point further in may lie higher.", "above_the_free_molecule_eV": {"rev-vdW-DF2": 0.83, "r²SCAN+rVV10": 0.36, "optB88-vdW": 0.74, "RPBE": 3.7, "range": "3.34 eV, 237% of their mean size (0.47 eV without RPBE)", "signs": "agree"}, "°C": [200, 300, 400], "log10_Boltzmann_factor": {"rev-vdW-DF2": [-8.9, -7.3, -6.2], "r²SCAN+rVV10": [-3.8, -3.1, -2.7], "optB88-vdW": [-7.9, -6.5, -5.6], "RPBE": [-39.4, -32.5, -27.7], "range": [35.6, 29.4, 25.0], "range_without_RPBE": [5.1, 4.2, 3.5]}}, "rates": {"about": "By transition-state theory, at kT/h over the highest in free energy of the top and the two sides, with no tunnelling, diffusion or count of equivalent paths. Where two fragments meet, a constant is per site, and is to be multiplied by both coverages. The adsorbate's atoms vibrate harmonically on a rigid slab, with imaginary modes and those under 50 cm⁻¹ raised to that, which understates the entropy of what is loosely bound. They leave out the layer's own vibrations and the entropy of its arrangements. The products apart have no energy here, so no rise to them is counted.", "°C": [200, 300, 400], "forward": {"rev-vdW-DF2_zero_point_change_to_the_top_eV": -0.02, "rev-vdW-DF2_prefactor_over_the_top_at_300_°C_per_s": "8.2e+12", "log10_rate_constant_per_s": {"rev-vdW-DF2": [10.8, 11.2, 11.4], "r²SCAN+rVV10": [10.9, 11.3, 11.5], "optB88-vdW": [11.0, 11.3, 11.6], "RPBE": [10.4, 10.9, 11.2], "range": [0.6, 0.4, 0.4], "range_without_RPBE": [0.2, 0.1, 0.2]}}, "from_the_gas": {"about": "Of an ideal gas that is trapped at every collision, and then either leaves or takes this step, on 15 sites a nm². It assumes a free way to where the path begins, which may be a ready hole in the layer, so the real chance may be orders of magnitude lower, as by the entrance's factor.", "collisions_per_site_and_s_at_10_Pa": [4300.0, 3900.0, 3600.0], "log10_chance_per_collision_if_the_way_in_is_free": {"rev-vdW-DF2": [0.0, 0.0, 0.0], "r²SCAN+rVV10": [0.0, 0.0, 0.0], "optB88-vdW": [0.0, 0.0, 0.0], "RPBE": [-28.3, -24.4, -21.7], "range": [28.3, 24.4, 21.7], "range_without_RPBE": [0.0, 0.0, 0.0]}}}, "in_rev-vdW-DF2": {"apart": {"Ir(acac)(CO)2*": "Ir to 3 Ir; C to 1 Ir (×2)"}, "along_the_path": {"before": {"eV_against_the_top_on_the_structures_mesh": -0.28, "parting_Ir1–C18_Å": 2.05, "bonded": "Ir to 3 Ir; C to 1 Ir (×2)"}, "top": {"eV_against_the_top_on_the_structures_mesh": 0.0, "parting_Ir1–C18_Å": 2.72, "bonded": "Ir to 3 Ir; C to 1 Ir (×2)"}, "after": {"eV_against_the_top_on_the_structures_mesh": -0.28, "parting_Ir1–C18_Å": 3.17, "bonded": "Ir to 3 Ir; C to 1 Ir; C to 2 Ir"}}, "at_the_top": {"bonds_to_the_slab_Å": {"Ir1–Ir(s)": [2.58, 2.71, 2.72], "C16–Ir(s)": [1.97], "C18–Ir(s)": [1.87]}, "own_bonds_Å": {"C2–C6": 1.5, "Ir1–O7": 2.02, "C6–O7": 1.29, "C6–C8": 1.4, "C8–C10": 1.4, "C10–C11": 1.5, "Ir1–O15": 2.06, "C10–O15": 1.28, "Ir1–C16": 1.99, "C16–O17": 1.19, "C18–O19": 1.17}, "bader_charge_e": -0.35, "bader_charges_e": {"Ir1": 0.66, "C2": 0.02, "C6": 0.71, "O7": -1.06, "C8": -0.04, "C10": 0.74, "C11": 0.02, "O15": -1.05, "C16": 0.78, "O17": -1.1, "C18": 0.88, "O19": -1.11}, "work_function_eV": {"the_layer_alone": 4.59, "with_it": 4.1}, "wavenumbers_cm-1": "161i 50 62 78 83 87 96 103 110 117 136 170 186 212 227 256 267 268 276 406 419 441 459 473 475 529 546 597 644 671 774 931 939 1001 1011 1014 1019 1178 1264 1344 1347 1369 1414 1415 1422 1436 1509 1526 1756 1893 2951 2952 3009 3010 3051 3053 3115", "to_the_nearest_spectators_Å": ["O15–H(l) 2.32", "O17–H(l) 2.35", "H3–H(l) 2.38"], "structure_Å": "Ir1 0.00 0.00 2.10; C2 0.87 2.85 5.21; H3 0.82 3.77 4.62; H4 0.50 3.03 6.22; H5 1.94 2.55 5.25; C6 0.10 1.76 4.52; O7 0.47 1.56 3.29; C8 -0.90 1.05 5.18; H9 -1.14 1.36 6.20; C10 -1.61 -0.04 4.65; C11 -2.68 -0.71 5.45; H12 -3.59 -0.81 4.84; H13 -2.92 -0.16 6.37; H14 -2.35 -1.73 5.71; O15 -1.40 -0.57 3.50; C16 0.19 -1.98 2.00; O17 0.17 -2.77 2.89; C18 2.62 0.60 1.72; O19 3.10 0.59 2.79; Ir(s) -1.05 0.65 -0.16; Ir(s) 0.28 -1.76 0.05; Ir(s) 1.69 0.67 0.10; H(l) -3.12 0.59 2.47; H(l) 2.09 -4.02 2.33; H(l) 1.30 4.23 2.33"}}, "notes": ["In RPBE the reactant lies above the free molecule at this structure, so barriers and rates from that state mean little there."], "run_times": ["a search for a fragment's layers with the learned potential PET-MAD (262 atoms): 10,130 s on 16 vCPUs (Intel Xeon).", "anneals by molecular dynamics, and relaxations with a learned potential, and not DFT (206 atoms): 60 s on one shared H100.", "relaxations with a learned potential, and not DFT (206 atoms): 1 s on one shared H100.", "rev-vdW-DF2 relaxation of a slab in our DFT code, 4 runs (206 atoms): 205 to 433 s each on 16 vCPUs (AMD EPYC, Intel Xeon).", "rev-vdW-DF2 single point on a slab in our DFT code, with a search for lower electronic states, 3 runs (206 to 225 atoms): 932 to 1,492 s each on 32 vCPUs (AMD EPYC, Intel Xeon).", "a search for a fragment's poses with the learned potential PET-MAD (169 atoms): 3,458 s on 16 vCPUs (AMD EPYC).", "a search for a step's saddles with the learned potential PET-MAD, 2 runs (169 to 225 atoms): 2,086 to 4,130 s each on 16 vCPUs (AMD EPYC).", "a search for a fragment's poses among spectators with the learned potential PET-MAD (225 atoms): 4,493 s on 16 vCPUs (AMD EPYC).", "rev-vdW-DF2 search for a saddle and its ends in our DFT code, with the learned potential PET-MAD choosing the steps (225 atoms): 5,171 s on 16 vCPUs (Intel Xeon).", "r²SCAN+rVV10 single point on a slab in our DFT code, with a search for lower electronic states, 2 runs (206 to 225 atoms): 361 to 1,021 s each on 32 vCPUs (AMD EPYC).", "optB88-vdW single point on a slab in our DFT code, with a search for lower electronic states, 2 runs (206 to 225 atoms): 168 to 240 s each on 32 vCPUs (AMD EPYC).", "RPBE single point on a slab in our DFT code, with a search for lower electronic states, 2 runs (206 to 225 atoms): 207 to 212 s each on 32 vCPUs (AMD EPYC, Intel Xeon).", "rev-vdW-DF2 single point on a slab in our DFT code, with a search for lower electronic states (206 atoms): 131 s on 16 vCPUs (AMD EPYC).", "rev-vdW-DF2 force constants of an adsorbate by finite differences in our DFT code, 4 runs (225 atoms): 1,981 to 4,141 s each on 16 vCPUs (AMD EPYC, Intel Xeon)."]}